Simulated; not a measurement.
{"formula": "AgTeO3", "space_group": "P2_1/m", "property": "Bader charges", "method": {"name": "r²SCAN, with Bader's analysis of the density", "program": "our DFT code", "known_error": "In our tests on over 100 crystals, our DFT code's and VASP's mean charges of an element differed by 0.01 e in the median, and by about 0.3 e at most, in perchlorates, where our DFT code's match a calculation with all the electrons."}, "notes": ["Sites are numbered by element in the order of the structure's list, and are given only where an element's atoms differ by 0.05 e or more.", "A Bader charge is not an oxidation state: in a salt it's usually smaller, and in an alloy it also counts how the atoms share the space.", "Our own script averages the atoms' charges, and gives any maximum of the density on a bond between two like atoms of a non-metal or metalloid to those atoms.", "The values leave out spin–orbit coupling.", "The remaining notes are on the crystal's structure and ground state.", "r²SCAN puts Cu's and Ag's filled d levels too high, so such a compound's gap is typically 0.8 to 1.5 eV too narrow, and can close."], "values": {"mean_charges_e": {"Ag": 0.7, "Te": 2.9, "O": -1.2}, "charges_of_unlike_sites_e": {"Te1": 3.41, "Te2": 2.38, "O1": -1.14, "O2": -1.26, "O3": -1.19, "O4": -1.21}, "mean_basin_volumes_Å3": {"Ag": 19.0, "Te": 11.8, "O": 12.8}}, "structure": {"cell": {"a": 5.484, "b": 7.414, "c": 6.94, "beta": 101.42}, "sites": [["Ag", "2a", 0, 0, 0], ["Ag", "2e", 0.4301, 0.25, 0.1775], ["Te", "2c", 0, 0, 0.5], ["Te", "2e", 0.5171, 0.25, 0.6816], ["O", "2e", 0.6614, 0.25, 0.9448], ["O", "2e", 0.9021, 0.25, 0.4367], ["O", "4f", 0.2271, 0.0108, 0.3253], ["O", "4f", 0.2626, 0.0639, 0.7224]], "relaxed_in": "r²SCAN", "starting_structure": "a calculated one from the Materials Project"}, "ground_state": {"method": "r²SCAN", "program": "our DFT code", "energy_above_hull_meV_per_atom": 0, "magnetic_order": "none"}, "run_times": {"this_property": ["Our DFT code, r²SCAN single point with Bader charges (20 atoms, 144 k-points): 13 s on 16 vCPUs (AMD EPYC)."]}}